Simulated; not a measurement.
{"formula": "Cs2SrPaSe4", "space_group": "P2/m", "property": "Bader charges", "method": {"name": "r²SCAN+rVV10, with Bader's analysis of the density", "program": "our DFT code", "known_error": "In our tests on over 100 crystals, our DFT code's and VASP's mean charges of an element differed by 0.01 e in the median, and by about 0.3 e at most, in perchlorates, where our DFT code's match a calculation with all the electrons."}, "notes": ["A Bader charge is not an oxidation state: in a salt it's usually smaller, and in an alloy it also counts how the atoms share the space.", "Our own script averages the atoms' charges, and gives any maximum of the density on a bond between two like atoms of a non-metal or metalloid to those atoms.", "The values leave out spin–orbit coupling.", "The remaining notes are on the crystal's structure and ground state.", "Few compounds of Pa have been made, so a missing competing phase is likelier than usual.", "A partly filled 5f shell has several states in r²SCAN, and a calculation can end in one that is up to 0.1 eV per atom above the lowest, with another gap and another ranking of the magnetic orders.", "r²SCAN puts the filled 5f levels of protactinium too high and the empty ones too low, so the real gap may be much wider than r²SCAN's.", "With spin–orbit coupling a gap in r²SCAN+rVV10 is usually too narrow, so it needn't be nearer the real one than the gap without.", "r²SCAN+rVV10 can choose the wrong magnetic order, or give one to a crystal that really has none."], "caution": "The crystal's structure or ground state is in some doubt; see the notes after the results.", "structure": {"cell": {"a": 7.648, "b": 4.403, "c": 8.677, "beta": 106.9}, "sites": [["Cs", "1a", 0, 0, 0], ["Cs", "1e", 0.5, 0.5, 0], ["Sr", "1f", 0, 0.5, 0.5], ["Pa", "1g", 0.5, 0, 0.5], ["Se", "2m", 0.2553, 0, 0.6922], ["Se", "2n", 0.2886, 0.5, 0.3108]], "relaxed_in": "r²SCAN+rVV10", "starting_structure": "a calculated one from the Alexandria database"}, "values": {"mean_charges_e": {"Cs": 0.78, "Sr": 1.5, "Pa": 2.13, "Se": -1.29}, "mean_basin_volumes_Å3": {"Cs": 39.0, "Sr": 19.6, "Pa": 22.2, "Se": 40.0}}, "ground_state": {"method": "r²SCAN+rVV10", "program": "our DFT code", "energy_above_hull_meV_per_atom": 0, "magnetic_order": "antiferromagnetic"}, "notes_on_the_results": {"notes": ["The remaining notes are on the crystal's structure and ground state.", "The ground state's moments on protactinium are the spins alone, without the orbital moments that spin–orbit coupling brings. The real moments on protactinium, and their order, may be quite different, or they may vanish."]}, "run_times": {"this_property": ["Our DFT code, r²SCAN+rVV10 single point with Bader charges (16 atoms, 75 k-points, spin-polarised): 30 s on 16 vCPUs (AMD EPYC)."]}}